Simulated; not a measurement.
{"material": "amorphous Ti₈₈Ta₁₂ oxide", "nominal_atomic_percent": {"O": 67.32, "Ta": 3.92, "Ti": 28.76}, "how_its_cells_were_made": "The learned potential PET-MAD-S 1.6 cooled 6 melts of about 101 atoms (starting temperature 2800 to 3400 K) at 62 to 74 K/ps, with its pressure corrected to DFT's, to 45% of their starting temperature, and then to 300 K in a few ps. VASP, in r²SCAN+rVV10 without spin, then relaxed each glass's atoms and volume at 0 K. Springs kept the hot anions from pairing. So fast a quench leaves more disorder than a real glass has, and the composition may really crystallise or unmix.", "cell": "Number 1 of 6. One cell's values scatter about the glass's.", "atoms_in_the_cell": {"O": 68, "Ta": 4, "Ti": 29}, "structure": {"method": "A learned potential's quench, last relaxed in r²SCAN+rVV10 by our DFT code.", "cubic_cell_side_angstrom": 10.613, "positions_angstrom": {"O": [[1.61, 9.61, 0.47], [0.3, 8.51, 2.3], [1.09, 0.49, 2.46], [0.98, 0.24, 6.65], [1.97, 4.12, 3.95], [10.03, 2.43, 5.87], [4.03, 4.67, 9.25], [9.97, 3.2, 3.27], [9.13, 5.22, 5.11], [5.57, 0.32, 8.23], [7.22, 3.5, 6.15], [7.76, 2.13, 8.43], [7.74, 3.16, 1.53], [2.2, 6.71, 8.56], [7.17, 4.32, 3.78], [3.03, 6.41, 5.96], [6.6, 6.3, 5.32], [8.8, 5.53, 2.21], [10.61, 0.7, 10.33], [5.11, 6.99, 8.0], [5.51, 2.48, 10.29], [1.62, 7.26, 0.14], [6.1, 8.91, 6.17], [3.51, 10.37, 3.75], [6.6, 9.93, 3.64], [8.79, 7.75, 4.12], [4.02, 8.63, 9.7], [4.59, 7.98, 4.11], [0.31, 5.51, 0.98], [1.7, 1.67, 4.78], [3.07, 8.09, 2.13], [7.49, 0.66, 10.59], [2.39, 10.41, 8.75], [5.29, 6.37, 0.36], [5.0, 3.79, 1.64], [8.75, 10.47, 2.2], [6.22, 8.95, 0.82], [9.05, 10.23, 8.27], [0.72, 3.02, 1.33], [0.55, 2.01, 8.3], [3.94, 0.08, 1.0], [8.65, 7.85, 6.94], [7.77, 1.88, 3.94], [0.88, 6.54, 3.7], [7.0, 4.34, 9.67], [4.67, 4.49, 6.68], [4.58, 5.47, 3.91], [9.84, 10.06, 4.56], [9.4, 3.24, 10.4], [1.23, 4.24, 9.44], [3.12, 1.99, 7.18], [7.16, 8.22, 8.92], [9.83, 6.58, 8.91], [1.55, 8.83, 4.85], [0.36, 6.68, 6.24], [7.62, 0.46, 6.09], [6.4, 6.93, 2.61], [5.87, 1.24, 2.04], [9.33, 8.86, 0.08], [2.68, 2.14, 10.35], [4.99, 3.08, 4.17], [0.46, 8.84, 8.67], [3.02, 2.38, 2.37], [9.51, 4.33, 7.63], [3.05, 5.62, 2.01], [7.48, 5.75, 7.54], [3.74, 10.09, 6.22], [1.58, 4.25, 6.55]], "Ta": [[3.71, 5.84, 7.71], [1.32, 2.41, 6.58], [8.8, 3.34, 4.88], [7.8, 6.26, 3.62]], "Ti": [[7.38, 0.45, 7.85], [3.56, 4.09, 3.1], [2.69, 9.92, 2.0], [10.33, 10.05, 1.07], [1.22, 2.27, 2.98], [5.07, 9.51, 4.71], [1.57, 5.68, 5.28], [5.74, 4.56, 5.26], [7.0, 10.41, 1.54], [8.18, 0.06, 4.35], [4.54, 6.87, 2.62], [7.8, 4.02, 7.91], [5.64, 7.92, 10.05], [3.81, 0.44, 7.8], [0.77, 5.92, 9.74], [1.48, 6.71, 1.93], [6.8, 7.48, 6.98], [9.61, 4.01, 1.51], [9.44, 6.1, 6.97], [10.54, 8.35, 4.06], [0.9, 2.57, 10.13], [9.12, 8.4, 8.95], [0.33, 0.05, 8.36], [4.13, 1.89, 0.81], [2.2, 10.41, 5.16], [6.35, 2.81, 2.85], [2.21, 8.64, 9.58], [5.34, 4.51, 10.44], [7.58, 2.47, 10.4]]}}, "density": {"method": "The volume that VASP's r²SCAN+rVV10 gave after the learned potential's quench.", "known_error": "It was 4% from the measured density (root mean square) in 45 oxide glasses and dense films.", "g_per_cm3": 4.44}, "thermal_conductivity": {"method": "Calculated by the harmonic theory of Allen and Feldman, in r²SCAN+rVV10 without spin, by our plane-wave PAW DFT code. That relaxed the cell's atoms again at its volume, to 0.003 eV/Å, and found its force constants by perturbation theory, at 500 eV and Γ. They were interpolated to 4×4×4 wavevectors, with the long-ranged forces of the Born charges. A mode's diffusivity sums its couplings to the others by the heat flux, and we gave that sum's delta function a Gaussian's standard deviation of 1.2 meV, which is four spacings of the lower half of the modes. The modes have Bose–Einstein statistics, and the structure is frozen at every temperature. Anharmonicity, the long free paths of sound waves, any electrons' heat and a film's interfaces are left out.", "known_error": "It usually reads low, and it failed its check on films. For about 55 bulk oxide glasses at room temperature, it gave a median 0.8 of the measured value, and 0.65 to 1.1 for eight in ten. About a quarter of those were measured as diffusivities, which we multiplied by our own heat capacities. For 19 oxide and nitride films the median was 0.8 too, but that range was 0.5 to 1.6, and it predicted the changes between one laboratory's films no better than assuming none. In–Zn and In–Ga–Zn oxides read 0.45 to 0.75, and no oxide of Hf or Zr could be checked. Other temperatures are nearly unchecked, and the cold values can be much lower still, as Si₃N₄'s was at 100 K.", "at_300_k_w_per_m_k": 1.06, "along_x_y_and_z_at_300_k_w_per_m_k": [1.08, 1.03, 1.05], "by_temperature_w_per_m_k": {"100 K": 0.463, "150 K": 0.686, "200 K": 0.85, "250 K": 0.969, "300 K": 1.06, "400 K": 1.17, "500 K": 1.23, "600 K": 1.27}}, "dielectric_response": {"method": "Perturbation theory in r²SCAN+rVV10 by our DFT code, on a shifted 2×2×2 mesh, with the ions' part from the harmonic modes at Γ. One soft mode can dominate that part in a cell.", "known_error": "These weren't themselves checked against measurements. In 356 oxide cells both constants were a median 2% above those of a method in VASP, whose static constant erred by about 25% against measured oxides. That one was 1.6 to 1.8 times too high for five of nine films with much La or Zr, and only 0.4 to 0.6 of the four highest measured constants, those of Nb₂O₅, SrTa₂O₆, LaLuO₃ and a bismuth borate.", "electronic_dielectric_constant": 5.35, "static_dielectric_constant": 31.2, "mean_born_charges_e": {"O": -2.68, "Ta": 6.54, "Ti": 5.37}}, "run_times": ["r²SCAN+rVV10 relaxation, perturbation theory with a field and Allen–Feldman sums in our DFT code (101 atoms): 528 s on 16 vCPUs (AMD EPYC)."]}